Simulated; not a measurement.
{"formula": "Ca(BH4)2", "space_group": "Fddd", "property": "effective masses", "method": {"name": "r²SCAN without spin–orbit coupling or phonons, as the bare bands' conductivity masses, averaged over each edge's carriers at 300 K", "program": "The DFT code and BoltzTraP2 26.3.1", "known_error": "In our tests against HSE06 with spin–orbit coupling, r²SCAN's mean masses were 8% off for the electrons of 12 semiconductors and 13% off for the holes of nine, which were mostly too light."}, "notes": ["A carrier's mass is the harmonic mean over directions.", "The distance to the next band is the least at one k-point, among the states within 0.1 eV of the edge.", "The remaining notes are on the crystal's structure and ground state.", "The gap in r²SCAN is typically 20 to 30% too narrow, by our tests."], "values": {"electron_mass_mₑ": 0.67, "electron_masses_by_direction_mₑ": {"along b": 0.49, "along a": 0.61, "along c": 1.2}, "electron_density_of_states_mass_mₑ": 0.71, "effective_density_of_conduction_states_at_300_K_per_cm3": 1.5e+19, "conduction_bottom_at": "Γ", "distance_to_the_next_conduction_band_eV": 0.62, "hole_mass_mₑ": 1.4, "hole_masses_by_direction_mₑ": {"along a": 1.1, "along c": 1.3, "along b": 2.2}, "hole_density_of_states_mass_mₑ": 1.7, "effective_density_of_valence_states_at_300_K_per_cm3": 5.7e+19, "valence_top_at": "Γ", "distance_to_the_next_valence_band_eV": 0.0}, "structure": {"origin_choice": 2, "cell": {"a": 7.351, "b": 8.746, "c": 12.969}, "sites": [["Ca", "8a", 0.125, 0.125, 0.125], ["B", "16g", 0.125, 0.125, 0.3487], ["H", "32h", 0.0119, 0.3719, 0.205], ["H", "32h", 0.1108, 0.0126, 0.4031]], "relaxed_in": "r²SCAN", "starting_structure": "a calculated one from the Materials Project"}, "ground_state": {"method": "r²SCAN", "program": "dft", "energy_above_hull_meV_per_atom": 0, "magnetic_order": "none"}, "notes_on_the_results": {"notes": ["The remaining notes are on the crystal's structure and ground state.", "The crystal's relaxation began in space group Fdd2 with 22 atoms in the primitive cell, and ended within 0.03 Å of the higher symmetry of space group Fddd."]}, "run_times": {"this_property": ["r²SCAN single point with band energies, 5 runs (22 atoms, 45 k-points): from 8 s (bands at 58 k-points) to 16 s (bands at 207 k-points) on 16 vCPUs (AMD EPYC), summing to 60 s.", "BoltzTraP2, band interpolation and Boltzmann transport (22 atoms, 4 bands, 375 irreducible k-points): 4 s on 4 vCPUs (Intel Xeon).", "Together these used 16 vCPU-minutes."]}}